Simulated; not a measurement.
{"formula": "Fe2O3", "space_group": "R-3c", "property": "relaxed structure and ground state", "method": {"name": "vdW-DF-cx", "program": "VASP 6.6.1", "in_general": "The crystal is relaxed with density functional theory in VASP, a plane-wave PAW code, using vdW-DF-cx, a nonlocal van der Waals functional, with spin. DFT starts from a learned potential's guess (PET-MAD or PET-OMat) where that lies near the starting structure, and from the starting structure too where the guess goes far. A few collinear magnetic orders are tried wherever a moment survives, and the relaxation keeps the starting symmetry unless such an order lowers it. All this is at 0 K, for perfectly ordered crystals, without zero-point energy, spin–orbit coupling or a Hubbard U. VASP gives the energies, forces and stresses, and our own optimiser moves the atoms and the cell, with the stress corrected for the finite cutoff.", "caveats": ["This functional's exchange is a GGA's, which makes a magnetic insulator's gap far too narrow, or closes it. In our test rev-vdW-DF2 gave NiCl₂ 1.0 eV, where HSE06 gave 4.2."]}, "notes": ["This functional's exchange is a GGA's, which makes a magnetic insulator's gap far too narrow, or closes it. In our test rev-vdW-DF2 gave NiCl₂ 1.0 eV, where HSE06 gave 4.2."], "caution": "Some of these results are doubtful; see the notes after them.", "structure": {"cell": {"a": 4.952, "c": 13.675}, "sites": [["Fe", "12c", 0, 0, 0.1446], ["O", "18e", 0.309, 0, 0.25]], "relaxed_in": "vdW-DF-cx", "starting_structure": "a measured one from the Crystallography Open Database", "before_relaxation": {"space_group": "R-3c", "cell": {"a": 5.036, "c": 13.747}, "sites": [["Fe", "12c", 0, 0, 0.1448], ["O", "18e", 0.3061, 0, 0.25]]}}, "values": {"volume_Å3_per_atom": 9.68, "density_g_per_cm3": 5.48, "formation_energy_eV_per_atom": -1.386, "band_gap_eV": 0.45, "least_direct_gap_eV": 0.47, "magnetic_order": "antiferromagnetic", "net_spin_moment_μB_per_formula_unit": 0.0, "largest_atomic_spin_moment_μB": 3.23}, "measured": ["Measured at an unlisted temperature: a = 5.036 Å and c = 13.747 Å (Maslen et al., Acta Crystallographica B, 1994; COD 2101167). The relaxed volume is 3.8% smaller. In the measured cell, the relaxed fractional coordinates put every atom within 0.02 Å of its measured place."], "notes_on_the_results": {"notes": ["Relaxed Fe₂O₃: space group R-3c, 10 atoms in the primitive cell, 9.68 Å³ per atom, 5.48 g/cm³", "Neighbours: Fe has 6 O (3 at 1.91 and 3 at 2.10 Å) [FeO₆ octahedron, uneven bonds, angles 78 to 102°]. O has 4 Fe (2 at 1.91 and 2 at 2.10 Å). The shortest Fe–Fe distance is 2.88 Å.", "Formation energy: −1.386 eV per atom, from ferromagnetic bcc Fe (space group Im-3m) and O₂ molecules.", "Magnetism: undecided, since the states that were compared may fill their orbitals differently. The results here are for the one that ends lowest, which is antiferromagnetic, with no net moment. Spins are opposed in all of the Fe–Fe pairs at 2.88 Å and in none at 2.92 Å. The moments within atomic spheres, whose radii are about 0.4 of each atom's shortest bond and so grow with it, are Fe ±3.23 μB.", "This is the lowest state found from 28 collinear starts. On one structure close to the final one, rougher runs with fewer k-points give the states these energies in meV per Fe, by the share of Fe–Fe pairs that are opposed: this order (all at 2.88 Å, none at 2.92 Å and all at 3.66 Å), −460; none at 2.88 Å, half at 2.92 Å and half at 3.66 Å, −323; all at 2.88 Å, all at 2.92 Å and none at 3.66 Å, −238; none at 2.88 Å, all at 2.92 Å and all at 3.66 Å, −200; parallel (2.5 μB on Fe), 0. With each relaxed and with the full k-points, this state lies 98 meV per Fe below parallel spins. The list leaves out further states, from −79 up. In the list, the states at −323, −200 and 0 are metals.", "The starting symmetry leaves electrons in a partly filled degenerate level, which this order's lower symmetry splits. Parallel spins weren't found with it split alike, so the difference between the two isn't a coupling of spins alone, and isn't counted as one.", "Band gap (vdW-DF-cx): 0.45 eV, indirect, from a point near k = (0.12, 0.48, 0.12) to a point near k = (0.44, 0, 0.88). At their nearest, the two edges' k-points lie 0.19 Å⁻¹ apart. The least direct gap is 0.47 eV, at a point near k = (0.1, 0.49, 0.15). Here k is in the reciprocal axes of the conventional cell."]}, "run_times": {"this_calculation": ["VASP, vdW-DF-cx single point, 26 runs (10 atoms): from 43 s (196 k-points, light settings) to 3.5 min (675 k-points, spin-polarised) on 16 vCPUs, summing to 41 min.", "VASP, vdW-DF-cx single point, 10 runs (spin-polarised, light settings): from 2.5 min (20 atoms, 81 k-points) to 21 min (40 atoms, 64 k-points) on 32 vCPUs, summing to 58 min.", "The learned potential PET-OMat, finite-difference Hessian to precondition DFT's relaxation, 7 runs: from 7 s (10 atoms) to 11 s (40 atoms) on 4 vCPUs (AMD EPYC), summing to 61 s.", "VASP, vdW-DF-cx relaxation, 4 runs (10 atoms, spin-polarised): from 3.1 min (245 k-points, 2 steps) to 16 min (6×6×6 k-mesh, 10 steps) on 16 vCPUs, summing to 36 min.", "VASP, vdW-DF-cx relaxation, 3 runs (spin-polarised): from 17 min (20 atoms, 120 k-points, 6 steps) to 75 min (40 atoms, 60 k-points, 7 steps) on 32 vCPUs, summing to 2.1 h.", "VASP, vdW-DF-cx single point with band energies (10 atoms, 6×6×6 k-mesh, bands at 401 k-points, spin-polarised): 11 min on 16 vCPUs (AMD EPYC).", "Together these used 120 vCPU-hours."]}}